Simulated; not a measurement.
{"formula": "Zr4IrZn", "space_group": "I422", "property": "Mössbauer parameters", "of": {"nucleus": "193Ir"}, "method": {"name": "r²SCAN", "program": "dft", "known_error": "These runs use's own PAW data, which differ from the ground state's."}, "notes": ["Spin–orbit coupling is left out, which can move the gradients at and beside Ir. In our tests it moved some heavy elements' by next to nothing, and Bi's in Bi₂Se₃ by over half."], "structure": {"cell": {"a": 6.682, "c": 5.338}, "sites": [["Zr", "8j", 0.3393, 0.8393, 0.25], ["Ir", "2a", 0, 0, 0], ["Zn", "2b", 0, 0, 0.5]], "relaxed_in": "r²SCAN", "starting_structure": "a calculated one from the Alexandria database"}, "values": {"sites": {"Ir": {"isomer_shift_mm_per_s": 2.25, "quadrupole_splitting_mm_per_s": -0.64, "Vzz_1e21_V_per_m2": -4.13, "asymmetry": 0, "Vzz_axis": "along c (towards a neighbouring Zn)"}}}, "ground_state": {"method": "r²SCAN", "program": "dft", "energy_above_hull_meV_per_atom": 44, "magnetic_order": "none"}, "notes_on_the_results": {"notes": ["The parameters are for atoms at rest. Velocities are for the γ ray of 73 keV. The splitting has the sign of eQVzz, for the ground level's tabulated quadrupole moment Q of +751 mb (Stone, IAEA, INDC(NDS)-0833, 2021).", "By Löwdin's projections in the DFT code, Ir's d orbitals hold 8.09 electrons, and dxy + dx²−y² − (dxz + dyz)/2 − dz² is +0.01, with z along the axis of Vzz. These counts move charge from anions to cations, so they compare only between sites with like neighbours, and to about 0.03 electron. A positive imbalance makes Vzz more positive, but uneven p orbitals, which aren't counted, often outweigh it.", "The isomer shift is against Ir metal, from the density at the nucleus by a straight line that is fitted to the measured shifts of 7 sites. So few sites make the known error itself unsure, and five of them are complex ions, which we calculated in salts of our own choice."]}, "run_times": {"this_property": ["r²SCAN single point with electric field gradients (6 atoms, 15×15×15 k-mesh): 2.6 min on 4 vCPUs (Intel Xeon).", "r²SCAN single point with electric field gradients on a coarser k-mesh as a check (6 atoms, 1,536 k-points): 31 s on 4 vCPUs (Intel Xeon).", "r²SCAN single point (6 atoms, 9×9×9 k-mesh): 24 s on 4 vCPUs (AMD EPYC).", "Together these used 14 vCPU-minutes."]}}